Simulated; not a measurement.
{"series": "Guests in place of Ni at 0.1 and 5.0 Å in NiSi(010)", "what_changes": "the guest", "about": "These values are gathered from the members' own records, and the series may have further members that aren't given here. A pair of members is compared in the methods that have both. The methods disagree on it if two put it in opposite orders, each by more than any stated margin, and it's otherwise too close to tell if one is within that margin. Signs are counted likewise. A percentage is null where the mean size is within the margin. Agreement between methods doesn't show that they're right.", "quantities": [{"quantity": "the formation energy at the inner site, in eV", "methods_and_checks": ["Plane-wave PAW DFT in VASP 6.6.1, with its usual datasets at 450 eV. rev-vdW-DF2 made the structures, from the proposals of the learned potential PET-MAD. RPBE, BEEF-vdW and r²SCAN+rVV10 are single points on those, with all lengths scaled to each one's own lattice. The face is an ideal one, in a small cell with no other defect, and energies are electronic unless they say otherwise. The outer site is that element's outermost, and the inner one the deepest that was calculated on the same sublattice, each with its depth under the face's outermost atoms. B, C, N, O, P, S, the halogens, Ga, As, In and Sb are counted from their hydrides less H2, H from H2, Mn from its free atom, and the rest from their solids. Our check against measurements, mostly quoted ones, had only lone atoms in pure metals, with no halogen and only two on a lattice site. It added the interstitials' zero-point energies. For the deepest H's energy against the enthalpy of solution in the bulk, in 14 cases (H), rev-vdW-DF2 was off by a mean 0.11 eV (24% of their mean size), and by 21% in the changes between them, which met our mark. The first figure is 42% in RPBE, 52% in BEEF-vdW and 23% in r²SCAN+rVV10. For the face's state against the deepest, beside the enthalpy of segregation, in 15 cases (C, S, Si and H), rev-vdW-DF2 was off by a mean 0.29 eV (23% of their mean size), and by 56% in the changes between them, which missed our mark. The first figure is 25% in RPBE, 25% in BEEF-vdW and 30% in r²SCAN+rVV10. Those on a lattice site were off by 0.70 eV (50%) and 0.75 eV (79%), against measurements that we had marked beforehand as weak."], "members": [{"member": "B", "note": "The state at 3.3 Å isn't the lowest that was found. A structure with the guest over 2.4 Å from the site lies 0.41 eV lower, in rev-vdW-DF2 on the structures' mesh, and such structures weren't sought for themselves.", "rev-vdW-DF2": 1.78, "RPBE": 2.0, "BEEF-vdW": 1.95, "r²SCAN+rVV10": 2.0}, {"member": "C", "note": "At 0.1 Å the guest lies 1.8 Å off the site, beside or over the vacancy, rather than in it. At 5.0 Å the guest lies 0.9 Å off the site, beside or over the vacancy, rather than in it. The state at 0.1 Å has one of the film's atoms 1.4 Å off its site, so its energy includes that rearrangement.", "rev-vdW-DF2": 4.41, "RPBE": 4.79, "BEEF-vdW": 4.56, "r²SCAN+rVV10": 4.72}, {"member": "N", "note": "At 0.1 Å the guest lies 2.1 Å off the site, beside or over the vacancy, rather than in it. At 5.0 Å the guest lies 1.1 Å off the site, beside or over the vacancy, rather than in it.", "rev-vdW-DF2": 2.7, "RPBE": 3.23, "BEEF-vdW": 3.0, "r²SCAN+rVV10": 2.93}, {"member": "O", "note": "At 5.0 Å the guest lies 1.1 Å off the site, beside or over the vacancy, rather than in it.", "rev-vdW-DF2": 2.17, "RPBE": 2.68, "BEEF-vdW": 2.42, "r²SCAN+rVV10": 2.35}, {"member": "F", "note": "At 5.0 Å the guest lies 1.0 Å off the site, beside or over the vacancy, rather than in it. The state at 1.6 Å isn't the lowest that was found. A structure with the guest over 2.4 Å from the site lies 3.05 eV lower, in rev-vdW-DF2 on the structures' mesh, and such structures weren't sought for themselves.", "rev-vdW-DF2": 3.19, "RPBE": 3.63, "BEEF-vdW": 3.42, "r²SCAN+rVV10": 3.41}, {"member": "Mg", "note": "The state at 0.1 Å isn't the lowest that was found. A structure with one of the film's atoms moved by over 1.5 Å lies 0.14 eV lower, in rev-vdW-DF2 on the structures' mesh, and such structures weren't sought for themselves.", "rev-vdW-DF2": 2.48, "RPBE": 2.46, "BEEF-vdW": 2.45, "r²SCAN+rVV10": 2.71}, {"member": "Al", "note": "The state at 1.6 Å isn't the lowest that was found. A structure with one of the film's atoms moved by over 1.5 Å lies 0.50 eV lower, in rev-vdW-DF2 on the structures' mesh, and such structures weren't sought for themselves.", "rev-vdW-DF2": 1.98, "RPBE": 1.89, "BEEF-vdW": 1.87, "r²SCAN+rVV10": 2.11}, {"member": "Si", "note": "The state at 1.6 Å isn't the lowest that was found. A structure with one of the film's atoms moved by over 1.5 Å lies 0.34 eV lower, in rev-vdW-DF2 on the structures' mesh, and such structures weren't sought for themselves.", "rev-vdW-DF2": 2.58, "RPBE": 2.47, "BEEF-vdW": 2.48, "r²SCAN+rVV10": 2.73}, {"member": "P", "note": "At 0.1 Å the guest lies 1.8 Å off the site, beside or over the vacancy, rather than in it. The state at 0.1 Å isn't the lowest that was found. A structure with one of the film's atoms moved by over 1.5 Å lies 0.07 eV lower, in rev-vdW-DF2 on the structures' mesh, and such structures weren't sought for themselves. The state at 1.6 Å has one of the film's atoms 1.2 Å off its site, so its energy includes that rearrangement. The state at 1.6 Å isn't the lowest that was found. A structure with the guest over 2.4 Å from the site lies 1.29 eV lower, in rev-vdW-DF2 on the structures' mesh, and such structures weren't sought for themselves.", "rev-vdW-DF2": 2.6, "RPBE": 2.99, "BEEF-vdW": 2.71, "r²SCAN+rVV10": 3.02}, {"member": "S", "note": "At 0.1 Å the guest lies 2.0 Å off the site, beside or over the vacancy, rather than in it. The state at 0.1 Å isn't the lowest that was found. A structure with the guest over 2.4 Å from the site lies 0.30 eV lower, in rev-vdW-DF2 on the structures' mesh, and such structures weren't sought for themselves. The state at 1.6 Å isn't the lowest that was found. A structure with the guest over 2.4 Å from the site lies 2.66 eV lower, in rev-vdW-DF2 on the structures' mesh, and such structures weren't sought for themselves.", "rev-vdW-DF2": 3.08, "RPBE": 3.62, "BEEF-vdW": 3.34, "r²SCAN+rVV10": 3.55}, {"member": "Cl", "note": "The state at 3.3 Å isn't the lowest that was found. A structure with one of the film's atoms moved by over 1.5 Å lies 0.63 eV lower, in rev-vdW-DF2 on the structures' mesh, and such structures weren't sought for themselves.", "rev-vdW-DF2": 5.08, "RPBE": 5.63, "BEEF-vdW": 5.39, "r²SCAN+rVV10": 5.6}, {"member": "Sc", "note": "At 0.1 Å the guest lies 1.1 Å off the site, beside or over the vacancy, rather than in it. The state at 0.1 Å isn't the lowest that was found. A structure with one of the film's atoms moved by over 1.5 Å lies 0.05 eV lower, in rev-vdW-DF2 on the structures' mesh, and such structures weren't sought for themselves. The state at 3.3 Å isn't the lowest that was found. A structure with one of the film's atoms moved by over 1.5 Å lies 1.23 eV lower, in rev-vdW-DF2 on the structures' mesh, and such structures weren't sought for themselves.", "rev-vdW-DF2": 1.9, "RPBE": 1.93, "BEEF-vdW": 1.84, "r²SCAN+rVV10": 2.22}, {"member": "Ti", "note": "At 0.1 Å the guest lies 0.9 Å off the site, beside or over the vacancy, rather than in it. The state at 1.6 Å has one of the film's atoms 1.2 Å off its site, so its energy includes that rearrangement.", "rev-vdW-DF2": 1.34, "RPBE": 1.31, "BEEF-vdW": 1.28, "r²SCAN+rVV10": 1.51}, {"member": "Cu", "rev-vdW-DF2": 1.28, "RPBE": 1.26, "BEEF-vdW": 1.29, "r²SCAN+rVV10": 1.31}, {"member": "Zn", "note": "At 0.1 Å the guest lies 0.8 Å off the site, beside or over the vacancy, rather than in it. The state at 1.6 Å isn't the lowest that was found. A structure with one of the film's atoms moved by over 1.5 Å lies 0.53 eV lower, in rev-vdW-DF2 on the structures' mesh, and such structures weren't sought for themselves.", "rev-vdW-DF2": 2.07, "RPBE": 2.04, "BEEF-vdW": 2.07, "r²SCAN+rVV10": 2.13}, {"member": "Ga", "note": "At 0.1 Å the guest lies 1.0 Å off the site, beside or over the vacancy, rather than in it. The state at 1.6 Å isn't the lowest that was found. A structure with one of the film's atoms moved by over 1.5 Å lies 0.77 eV lower, in rev-vdW-DF2 on the structures' mesh, and such structures weren't sought for themselves."}, {"member": "Ge", "note": "At 0.1 Å the guest lies 1.1 Å off the site, beside or over the vacancy, rather than in it. The state at 1.6 Å isn't the lowest that was found. A structure with one of the film's atoms moved by over 1.5 Å lies 0.77 eV lower, in rev-vdW-DF2 on the structures' mesh, and such structures weren't sought for themselves.", "rev-vdW-DF2": 3.14, "RPBE": 3.06, "BEEF-vdW": 3.1, "r²SCAN+rVV10": 3.32}, {"member": "As", "note": "At 0.1 Å the guest lies 1.3 Å off the site, beside or over the vacancy, rather than in it.", "rev-vdW-DF2": 2.68, "RPBE": 3.05, "BEEF-vdW": 2.75, "r²SCAN+rVV10": 3.16}, {"member": "Br", "note": "The state at 3.3 Å isn't the lowest that was found. A structure with one of the film's atoms moved by over 1.5 Å lies 0.86 eV lower, in rev-vdW-DF2 on the structures' mesh, and such structures weren't sought for themselves. The state at 5.0 Å isn't the lowest that was found. A structure with one of the film's atoms moved by over 1.5 Å lies 0.25 eV lower, in rev-vdW-DF2 on the structures' mesh, and such structures weren't sought for themselves.", "rev-vdW-DF2": 5.43, "RPBE": 5.95, "BEEF-vdW": 5.7, "r²SCAN+rVV10": 6.01}, {"member": "Nb", "note": "The state at 1.6 Å isn't the lowest that was found. A structure with one of the film's atoms moved by over 1.5 Å lies 0.16 eV lower, in rev-vdW-DF2 on the structures' mesh, and such structures weren't sought for themselves.", "rev-vdW-DF2": 1.97, "RPBE": 1.82, "BEEF-vdW": 1.84, "r²SCAN+rVV10": 2.13}, {"member": "Mo", "rev-vdW-DF2": 1.7, "RPBE": 1.55, "BEEF-vdW": 1.57, "r²SCAN+rVV10": 1.81}, {"member": "Ru", "RPBE": 0.0, "BEEF-vdW": 0.03, "r²SCAN+rVV10": 0.06}, {"member": "Pd"}, {"member": "Ag", "note": "The state at 1.6 Å isn't the lowest that was found. A structure with the guest over 2.4 Å from the site lies 0.22 eV lower, in rev-vdW-DF2 on the structures' mesh, and such structures weren't sought for themselves.", "rev-vdW-DF2": 2.31, "RPBE": 2.35, "BEEF-vdW": 2.5, "r²SCAN+rVV10": 2.5}, {"member": "Sn", "note": "At 0.1 Å the guest lies 1.3 Å off the site, beside or over the vacancy, rather than in it. The state at 0.1 Å isn't the lowest that was found. A structure with one of the film's atoms moved by over 1.5 Å lies 0.05 eV lower, in rev-vdW-DF2 on the structures' mesh, and such structures weren't sought for themselves. The state at 3.3 Å isn't the lowest that was found. A structure with one of the film's atoms moved by over 1.5 Å lies 1.87 eV lower, in rev-vdW-DF2 on the structures' mesh, and such structures weren't sought for themselves.", "rev-vdW-DF2": 3.97, "RPBE": 3.92, "BEEF-vdW": 3.94, "r²SCAN+rVV10": 4.21}, {"member": "Sb", "note": "At 0.1 Å the guest lies 1.4 Å off the site, beside or over the vacancy, rather than in it. The state at 3.3 Å isn't the lowest that was found. A structure with one of the film's atoms moved by over 1.5 Å lies 1.38 eV lower, in rev-vdW-DF2 on the structures' mesh, and such structures weren't sought for themselves.", "rev-vdW-DF2": 3.08, "RPBE": 3.38, "BEEF-vdW": 3.07, "r²SCAN+rVV10": 3.45}, {"member": "I", "note": "The state at 3.3 Å isn't the lowest that was found. The state at 5.0 Å isn't the lowest that was found. A structure with one of the film's atoms moved by over 1.5 Å lies 0.36 eV lower, in rev-vdW-DF2 on the structures' mesh, and such structures weren't sought for themselves.", "rev-vdW-DF2": 6.06, "RPBE": 6.54, "BEEF-vdW": 6.26, "r²SCAN+rVV10": 6.77}, {"member": "Hf", "note": "At 0.1 Å the guest lies 0.9 Å off the site, beside or over the vacancy, rather than in it. The state at 0.1 Å isn't the lowest that was found. A structure with one of the film's atoms moved by over 1.5 Å lies 0.07 eV lower, in rev-vdW-DF2 on the structures' mesh, and such structures weren't sought for themselves. The state at 1.6 Å isn't the lowest that was found. A structure with one of the film's atoms moved by over 1.5 Å lies 0.43 eV lower, in rev-vdW-DF2 on the structures' mesh, and such structures weren't sought for themselves.", "rev-vdW-DF2": 2.16, "RPBE": 2.08, "BEEF-vdW": 2.07, "r²SCAN+rVV10": 2.38}, {"member": "W", "rev-vdW-DF2": 2.19, "RPBE": 2.05, "BEEF-vdW": 2.08, "r²SCAN+rVV10": 2.33}, {"member": "Ir"}, {"member": "Pt"}]}, {"quantity": "the energy at the outer site over that at the inner, in eV", "methods_and_checks": ["Plane-wave PAW DFT in VASP 6.6.1, with its usual datasets at 450 eV. rev-vdW-DF2 made the structures, from the proposals of the learned potential PET-MAD. RPBE, BEEF-vdW and r²SCAN+rVV10 are single points on those, with all lengths scaled to each one's own lattice. The face is an ideal one, in a small cell with no other defect, and energies are electronic unless they say otherwise. The outer site is that element's outermost, and the inner one the deepest that was calculated on the same sublattice, each with its depth under the face's outermost atoms. B, C, N, O, P, S, the halogens, Ga, As, In and Sb are counted from their hydrides less H2, H from H2, Mn from its free atom, and the rest from their solids. Our check against measurements, mostly quoted ones, had only lone atoms in pure metals, with no halogen and only two on a lattice site. It added the interstitials' zero-point energies. For the deepest H's energy against the enthalpy of solution in the bulk, in 14 cases (H), rev-vdW-DF2 was off by a mean 0.11 eV (24% of their mean size), and by 21% in the changes between them, which met our mark. The first figure is 42% in RPBE, 52% in BEEF-vdW and 23% in r²SCAN+rVV10. For the face's state against the deepest, beside the enthalpy of segregation, in 15 cases (C, S, Si and H), rev-vdW-DF2 was off by a mean 0.29 eV (23% of their mean size), and by 56% in the changes between them, which missed our mark. The first figure is 25% in RPBE, 25% in BEEF-vdW and 30% in r²SCAN+rVV10. Those on a lattice site were off by 0.70 eV (50%) and 0.75 eV (79%), against measurements that we had marked beforehand as weak."], "members": [{"member": "B", "note": "The state at 3.3 Å isn't the lowest that was found. A structure with the guest over 2.4 Å from the site lies 0.41 eV lower, in rev-vdW-DF2 on the structures' mesh, and such structures weren't sought for themselves.", "rev-vdW-DF2": -1.27, "RPBE": -1.25, "BEEF-vdW": -1.3, "r²SCAN+rVV10": -1.43}, {"member": "C", "note": "At 0.1 Å the guest lies 1.8 Å off the site, beside or over the vacancy, rather than in it. At 5.0 Å the guest lies 0.9 Å off the site, beside or over the vacancy, rather than in it. The state at 0.1 Å has one of the film's atoms 1.4 Å off its site, so its energy includes that rearrangement.", "rev-vdW-DF2": -1.68, "RPBE": -1.82, "BEEF-vdW": -1.83, "r²SCAN+rVV10": -1.95}, {"member": "N", "note": "At 0.1 Å the guest lies 2.1 Å off the site, beside or over the vacancy, rather than in it. At 5.0 Å the guest lies 1.1 Å off the site, beside or over the vacancy, rather than in it.", "rev-vdW-DF2": -1.74, "RPBE": -1.86, "BEEF-vdW": -1.94, "r²SCAN+rVV10": -1.92}, {"member": "Mg", "note": "The state at 0.1 Å isn't the lowest that was found. A structure with one of the film's atoms moved by over 1.5 Å lies 0.14 eV lower, in rev-vdW-DF2 on the structures' mesh, and such structures weren't sought for themselves.", "rev-vdW-DF2": -2.43, "RPBE": -2.2, "BEEF-vdW": -2.26, "r²SCAN+rVV10": -2.7}, {"member": "Al", "note": "The state at 1.6 Å isn't the lowest that was found. A structure with one of the film's atoms moved by over 1.5 Å lies 0.50 eV lower, in rev-vdW-DF2 on the structures' mesh, and such structures weren't sought for themselves.", "rev-vdW-DF2": -1.6, "RPBE": -1.37, "BEEF-vdW": -1.38, "r²SCAN+rVV10": -1.75}, {"member": "Si", "note": "The state at 1.6 Å isn't the lowest that was found. A structure with one of the film's atoms moved by over 1.5 Å lies 0.34 eV lower, in rev-vdW-DF2 on the structures' mesh, and such structures weren't sought for themselves.", "rev-vdW-DF2": -1.81, "RPBE": -1.66, "BEEF-vdW": -1.67, "r²SCAN+rVV10": -1.99}, {"member": "P", "note": "At 0.1 Å the guest lies 1.8 Å off the site, beside or over the vacancy, rather than in it. The state at 0.1 Å isn't the lowest that was found. A structure with one of the film's atoms moved by over 1.5 Å lies 0.07 eV lower, in rev-vdW-DF2 on the structures' mesh, and such structures weren't sought for themselves. The state at 1.6 Å has one of the film's atoms 1.2 Å off its site, so its energy includes that rearrangement. The state at 1.6 Å isn't the lowest that was found. A structure with the guest over 2.4 Å from the site lies 1.29 eV lower, in rev-vdW-DF2 on the structures' mesh, and such structures weren't sought for themselves.", "rev-vdW-DF2": -2.64, "RPBE": -2.6, "BEEF-vdW": -2.61, "r²SCAN+rVV10": -2.97}, {"member": "S", "note": "At 0.1 Å the guest lies 2.0 Å off the site, beside or over the vacancy, rather than in it. The state at 0.1 Å isn't the lowest that was found. A structure with the guest over 2.4 Å from the site lies 0.30 eV lower, in rev-vdW-DF2 on the structures' mesh, and such structures weren't sought for themselves. The state at 1.6 Å isn't the lowest that was found. A structure with the guest over 2.4 Å from the site lies 2.66 eV lower, in rev-vdW-DF2 on the structures' mesh, and such structures weren't sought for themselves.", "rev-vdW-DF2": -3.58, "RPBE": -3.64, "BEEF-vdW": -3.68, "r²SCAN+rVV10": -4.06}, {"member": "Sc", "note": "At 0.1 Å the guest lies 1.1 Å off the site, beside or over the vacancy, rather than in it. The state at 0.1 Å isn't the lowest that was found. A structure with one of the film's atoms moved by over 1.5 Å lies 0.05 eV lower, in rev-vdW-DF2 on the structures' mesh, and such structures weren't sought for themselves. The state at 3.3 Å isn't the lowest that was found. A structure with one of the film's atoms moved by over 1.5 Å lies 1.23 eV lower, in rev-vdW-DF2 on the structures' mesh, and such structures weren't sought for themselves.", "rev-vdW-DF2": -2.64, "RPBE": -2.52, "BEEF-vdW": -2.51, "r²SCAN+rVV10": -3.13}, {"member": "Ti", "note": "At 0.1 Å the guest lies 0.9 Å off the site, beside or over the vacancy, rather than in it. The state at 1.6 Å has one of the film's atoms 1.2 Å off its site, so its energy includes that rearrangement.", "rev-vdW-DF2": -1.18, "RPBE": -1.1, "BEEF-vdW": -1.1, "r²SCAN+rVV10": -1.49}, {"member": "Cu", "rev-vdW-DF2": -0.7, "RPBE": -0.67, "BEEF-vdW": -0.69, "r²SCAN+rVV10": -0.73}, {"member": "Zn", "note": "At 0.1 Å the guest lies 0.8 Å off the site, beside or over the vacancy, rather than in it. The state at 1.6 Å isn't the lowest that was found. A structure with one of the film's atoms moved by over 1.5 Å lies 0.53 eV lower, in rev-vdW-DF2 on the structures' mesh, and such structures weren't sought for themselves.", "rev-vdW-DF2": -1.55, "RPBE": -1.47, "BEEF-vdW": -1.55, "r²SCAN+rVV10": -1.6}, {"member": "Ga", "note": "At 0.1 Å the guest lies 1.0 Å off the site, beside or over the vacancy, rather than in it. The state at 1.6 Å isn't the lowest that was found. A structure with one of the film's atoms moved by over 1.5 Å lies 0.77 eV lower, in rev-vdW-DF2 on the structures' mesh, and such structures weren't sought for themselves.", "rev-vdW-DF2": -2.1, "RPBE": -1.97, "BEEF-vdW": -2.05, "r²SCAN+rVV10": -2.17}, {"member": "Ge", "note": "At 0.1 Å the guest lies 1.1 Å off the site, beside or over the vacancy, rather than in it. The state at 1.6 Å isn't the lowest that was found. A structure with one of the film's atoms moved by over 1.5 Å lies 0.77 eV lower, in rev-vdW-DF2 on the structures' mesh, and such structures weren't sought for themselves.", "rev-vdW-DF2": -2.59, "RPBE": -2.42, "BEEF-vdW": -2.52, "r²SCAN+rVV10": -2.74}, {"member": "As", "note": "At 0.1 Å the guest lies 1.3 Å off the site, beside or over the vacancy, rather than in it.", "rev-vdW-DF2": -3.26, "RPBE": -3.14, "BEEF-vdW": -3.2, "r²SCAN+rVV10": -3.67}, {"member": "Nb", "note": "The state at 1.6 Å isn't the lowest that was found. A structure with one of the film's atoms moved by over 1.5 Å lies 0.16 eV lower, in rev-vdW-DF2 on the structures' mesh, and such structures weren't sought for themselves.", "rev-vdW-DF2": -1.07, "BEEF-vdW": -1.0, "r²SCAN+rVV10": -1.4}, {"member": "Mo", "rev-vdW-DF2": -0.31, "BEEF-vdW": -0.28, "r²SCAN+rVV10": -0.53}, {"member": "Ru", "rev-vdW-DF2": 0.28, "BEEF-vdW": 0.23, "r²SCAN+rVV10": 0.2}, {"member": "Pd", "rev-vdW-DF2": -0.56, "RPBE": -0.59, "BEEF-vdW": -0.65, "r²SCAN+rVV10": -0.65}, {"member": "Ag", "note": "The state at 1.6 Å isn't the lowest that was found. A structure with the guest over 2.4 Å from the site lies 0.22 eV lower, in rev-vdW-DF2 on the structures' mesh, and such structures weren't sought for themselves.", "rev-vdW-DF2": -1.59, "RPBE": -1.63, "BEEF-vdW": -1.72, "r²SCAN+rVV10": -1.75}, {"member": "Sn", "note": "At 0.1 Å the guest lies 1.3 Å off the site, beside or over the vacancy, rather than in it. The state at 0.1 Å isn't the lowest that was found. A structure with one of the film's atoms moved by over 1.5 Å lies 0.05 eV lower, in rev-vdW-DF2 on the structures' mesh, and such structures weren't sought for themselves. The state at 3.3 Å isn't the lowest that was found. A structure with one of the film's atoms moved by over 1.5 Å lies 1.87 eV lower, in rev-vdW-DF2 on the structures' mesh, and such structures weren't sought for themselves.", "rev-vdW-DF2": -3.72, "RPBE": -3.5, "BEEF-vdW": -3.62, "r²SCAN+rVV10": -3.92}, {"member": "Sb", "note": "At 0.1 Å the guest lies 1.4 Å off the site, beside or over the vacancy, rather than in it. The state at 3.3 Å isn't the lowest that was found. A structure with one of the film's atoms moved by over 1.5 Å lies 1.38 eV lower, in rev-vdW-DF2 on the structures' mesh, and such structures weren't sought for themselves.", "rev-vdW-DF2": -4.35, "RPBE": -4.11, "BEEF-vdW": -4.17, "r²SCAN+rVV10": -4.74}, {"member": "Hf", "note": "At 0.1 Å the guest lies 0.9 Å off the site, beside or over the vacancy, rather than in it. The state at 0.1 Å isn't the lowest that was found. A structure with one of the film's atoms moved by over 1.5 Å lies 0.07 eV lower, in rev-vdW-DF2 on the structures' mesh, and such structures weren't sought for themselves. The state at 1.6 Å isn't the lowest that was found. A structure with one of the film's atoms moved by over 1.5 Å lies 0.43 eV lower, in rev-vdW-DF2 on the structures' mesh, and such structures weren't sought for themselves.", "rev-vdW-DF2": -1.95, "RPBE": -1.83, "BEEF-vdW": -1.82, "r²SCAN+rVV10": -2.34}, {"member": "W", "rev-vdW-DF2": -0.08, "RPBE": -0.01, "BEEF-vdW": -0.01}, {"member": "Ir", "rev-vdW-DF2": 0.28, "BEEF-vdW": 0.24, "r²SCAN+rVV10": 0.24}, {"member": "Pt", "rev-vdW-DF2": -0.31, "RPBE": -0.32, "BEEF-vdW": -0.37, "r²SCAN+rVV10": -0.37}]}]}